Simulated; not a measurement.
{"formula": "V5Pt4Ga", "space_group": "P4/mmm", "property": "orbital make-up of the electronic states", "method": {"name": "r²SCAN, with Löwdin's projections of the states", "program": "our DFT code", "known_error": "In our tests on 61 crystals, our DFT code and VASP agreed within 0.05 eV on a centre and 1 point on a share nine times in ten, but another choice of orbitals often changes a share by 10 to 60% of itself, and typically moves a centre by 0.1 eV, or by 0.3 for an early metal's d and 0.7 for a metal's p."}, "notes": ["Our DFT code projects the states on free atoms' orbitals, made orthogonal by Löwdin's method, and our own script averages over energy, so counts and shares are approximate.", "A shell's centre is the mean energy of the middle 80% of its filled states, over all its element's atoms, and its marks are the means around their 10% and 90% points. Its count includes its share of the bonds, so a formally empty shell has one too.", "Energies are from the Fermi level, and states are counted down to −12 eV, or −17 for V 3d, Ga 4s and Ga 4p. A shell may have gaps between its marks, so its centre is a mean and needn't be a level. Weight in a distant band can pull a mark far out, and the centre too.", "Densities of states are of both spins, and are converged to about 5%, except beside narrow peaks and in dips. Those at the Fermi level are averaged over about 0.1 eV, so beside a steep edge they take in its tail.", "The rest of the states lies in shells that aren't named, such as most elements' outer s, or in no orbital, as between the atoms. Most metals' empty p shells aren't projected on, so their neighbours' counts and shares take in part of that weight.", "These states are calculated without spin–orbit coupling, which would split Pt 5d.", "The remaining notes are on the crystal's structure and ground state.", "r²SCAN can give a metal moments that are too large, or that the real one lacks, and can choose the wrong order.", "r²SCAN's large moments on V made several metals' volumes over 5% too large in our tests."], "values": {"filled_shells": {"V 3d": {"electrons_per_atom": 3.9, "centre_eV": -1.8, "lower_mark_eV": -5.2, "upper_mark_eV": -0.4}, "Pt 5d": {"electrons_per_atom": 8.8, "centre_eV": -4.31, "lower_mark_eV": -6.2, "upper_mark_eV": -2.0}, "Ga 4s": {"electrons_per_atom": 1.1, "centre_eV": -7.15, "lower_mark_eV": -10.2, "upper_mark_eV": -3.2}, "Ga 4p": {"electrons_per_atom": 2.5, "centre_eV": -3.64, "lower_mark_eV": -8.1, "upper_mark_eV": -1.3}}, "states_at_the_fermi_level_per_eV_per_atom": 0.59, "mean_states_per_eV_per_atom_in_ranges_from_the_fermi_level": {"−1.5 to 0 eV": 0.99, "−0.3 to 0 eV": 0.61, "0 to 0.3 eV": 0.69, "0 to 1.5 eV": 0.76}, "shares_at_the_fermi_level_percent": {"V 3d": 78, "Pt 5d": 13, "Ga 4p": 2, "the rest": 7}, "states_at_the_fermi_level_per_eV_per_atom_of_its_element": {"V 3d": 0.92, "Pt 5d": 0.19, "Ga 4s": 0.016, "Ga 4p": 0.091}}, "structure": {"cell": {"a": 2.711, "c": 19.384}, "sites": [["V", "1a", 0, 0, 0], ["V", "2g", 0, 0, 0.2], ["V", "2g", 0, 0, 0.4001], ["Pt", "2h", 0.5, 0.5, 0.0999], ["Pt", "2h", 0.5, 0.5, 0.2981], ["Ga", "1d", 0.5, 0.5, 0.5]], "relaxed_in": "r²SCAN", "starting_structure": "a calculated one from the Alexandria database"}, "ground_state": {"method": "r²SCAN", "program": "our DFT code", "energy_above_hull_meV_per_atom": 39, "magnetic_order": "antiferromagnetic"}, "notes_on_the_results": {"notes": ["Within 1.5 eV of the Fermi level the density of states, per eV and atom and averaged over about 0.1 eV, is highest (1.69) at the upper end of that range. Within 1.5 eV of the Fermi level it is lowest (0.40) at +1.15 eV."]}, "run_times": {"this_property": ["Our DFT code, r²SCAN single point with density of states (20 atoms, 9×9×9 k-mesh, 17×17×17 k-mesh for the density of states, spin-polarised): 2.5 min on 16 vCPUs (AMD EPYC)."]}}